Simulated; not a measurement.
{"material": "Im-3m Nb(100) on Fm-3m TbTe(100)", "family": "joints between two conductors", "design": {"substrate": "TbTe", "film": "Nb", "fit": 1}, "method": "One abrupt interface between two stoichiometric slabs in vacuum, at 0 K, with the film strained to the substrate. Each crystal was relaxed beforehand in r²SCAN+rVV10 in VASP. The learned potential PET-MAD ranked its faces and endings, and with D3 chose the arrangement, and but for a ferromagnet set the film's thinning and inner displacements and each slab's far face, which DFT holds as they are. r²SCAN+rVV10 in our DFT code (PAW, 480 eV, dipole correction) relaxed up to 6 Å on each side of the interface, and the same atoms of each slab alone, for up to three pairs of endings. The values are those of the pair with the highest work of separation less what its two cuts cost in the potential.", "check_against_measurements": {"summary": "The works were compared with published values for 30 pairs. The 6 pairs of solid elements, whose values rest on estimated surface energies, were 0.27 J/m² off (root mean square), but the 24 of a metal on a carbide, nitride or boride, mostly measured as liquid drops and then raised by 28% (the median by which the solid metals' calculated surface energies exceed their liquids' measured surface tensions), were 1.3 J/m² too high on average, and their differences hardly beat predicting none (1.15 against 1.26 J/m²). The work functions of 41 faces, nearly all of elements, were 0.31 eV off, and 0.11 eV too low on average. Works between other compounds, and the distance, are unchecked. About a fifth of the library was added after this comparison: most of its magnets, ordered alloys and semimetals, every crystal of over 24 atoms, and those with Pr, Nd or a noble gas.", "properties": {"work of separation": {"bar": "missed, with an error in a change of 1.18 J/m², against a bar of 0.45 and 1.44 for predicting no change", "least_change_taken_as_resolved": "1.45 J/m²"}, "contact potential": {"bar": "missed, with an error in a change of 0.41 eV, against a bar of 0.30 and 0.82 for predicting no change", "least_change_taken_as_resolved": "0.45 eV"}}}, "known_limit": "Where our DFT code holds a lanthanide's 4f shell in the core, it uses pslibrary's PAW files with an added f projector. That projector was set by agreement with VASP, so a repeat in VASP isn't wholly independent.", "warnings": ["The 4f electrons of Tb are held in the core, as for a trivalent atom.", "Nothing tests whether the two crystals would react, or whether this interface could be grown. Other faces, endings or oxygen contents can give very different values."], "substrate": {"formula": "TbTe", "space_group": "Fm-3m", "lattice_lengths_A": [6.145, 6.145, 6.145], "face": "(100)", "cells_in_the_ending": 1, "outer_planes_before_relaxing": "TbTe, TbTe at 3.1 Å", "bare_work_function_eV": 3.31}, "film": {"formula": "Nb", "space_group": "Im-3m", "lattice_lengths_A": [3.294, 3.294, 3.294], "face": "(100)", "cells_in_the_ending": 1, "outer_planes_before_relaxing": "Nb, Nb at 1.6 Å", "bare_work_function_eV": 3.82}, "fit": "9 cells of Nb(100) on 5 of TbTe(100), with [010] along [01-3], in 94.4 Å² and 103 atoms; the film is strained by −1.7% and −1.7% in the plane and +2.2% along its normal", "values": {"work_of_separation_J_per_m2": 1.88, "shortest_distance_across_A": 2.79, "contact_potential_eV": 0.51}, "standard_errors": {}, "definitions": {"work_of_separation_J_per_m2": "The energy to part the interface into two relaxed slabs, with the film still strained.", "shortest_distance_across_A": "The shortest distance between an atom of the substrate and one of the film.", "contact_potential_eV": "The film's work function less the substrate's, on the bare faces that join."}, "search": ["the learned potential PET-MAD, with D3's dispersion, relaxed 32 placings, and has a work of separation of 1.89 J/m² for this one", "TbTe ends, before relaxing and in one cell of its face, in TbTe, TbTe at 3.1 Å", "the potential has no spin, and was given Y in place of Tb"], "other_endings": [], "bonding": "shortest distance across 2.79 Å (Nb–Te, the film's atom first); contacts within 1.17 times their covalent radii and 0.7 Å of both atoms' shortest: Nb–Te 14.8 per nm² at 2.79–3.27 Å, Nb–Tb 11.7 per nm² at 3.03–3.62 Å", "structure": {"cell_A": [[4.345, 8.691, 0.0], [-8.691, 4.345, 0.0], [0.0, 0.0, 35.84]], "symbols": "Tb Te Tb Te Tb Te Tb Te Tb Te Tb Te Tb Te Tb Te Tb Te Tb Te Tb Te Tb Te Tb Te Tb Te Tb Te Tb Te Tb Te Tb Te Tb Te Tb Te Nb Nb Nb Nb Nb Nb Nb Nb Nb Nb Nb Nb Nb Nb Nb Nb Nb Nb Nb Nb Nb Nb Nb Nb Nb Nb Nb Nb Nb Nb Nb Nb Nb Nb Nb Nb Nb Nb Nb Nb Nb Nb Nb Nb Nb Nb Nb Nb Nb Nb Nb Nb Nb Nb Nb Nb Nb Nb Nb Nb Nb Nb Nb", "substrate_atoms": 40, "positions_from_the_learned_potential_A": [[-2.16, 6.48, 7.58], [-4.33, 4.3, 6.96], [-4.33, 4.3, 10.07], [-2.15, 6.48, 10.52], [-2.17, 6.53, 13.54], [-4.36, 4.34, 13.19], [-4.17, 4.32, 16.19], [-2.09, 6.4, 16.49], [-2.16, 10.82, 7.58], [-4.33, 8.65, 6.96], [-4.33, 8.65, 10.07], [-2.15, 10.82, 10.52], [-2.17, 10.84, 13.65], [-4.37, 8.68, 13.37], [-4.22, 8.9, 16.54], [-2.15, 11.12, 16.66], [-6.5, 6.48, 7.58], [-4.33, 12.99, 6.96], [-4.33, 12.99, 10.07], [-6.5, 6.48, 10.52], [-6.51, 6.51, 13.84], [-4.33, 13.01, 13.22], [0.02, 0.11, 16.25], [-6.19, 6.5, 16.97], [2.19, 6.48, 7.58], [0.02, 4.3, 6.96], [0.02, 4.3, 10.07], [2.19, 6.48, 10.52], [2.21, 6.51, 13.86], [0.06, 4.36, 13.38], [0.05, 4.03, 16.58], [2.02, 6.55, 17.02], [-2.16, 2.13, 7.58], [0.02, 8.65, 6.96], [0.02, 8.65, 10.07], [-2.15, 2.13, 10.52], [-2.13, 2.18, 13.58], [0.05, 8.67, 13.26], [-0.23, 8.7, 16.31], [-2.28, 1.99, 16.55], [-3.45, 7.25, 28.88], [-4.17, 9.43, 27.36], [-6.34, 8.71, 25.68], [-4.17, 9.44, 23.99], [-6.35, 8.71, 22.25], [-4.11, 9.32, 20.51], [-6.36, 8.68, 18.98], [-2.0, 10.15, 28.88], [-7.07, 3.64, 27.36], [-4.89, 11.61, 25.68], [-7.07, 3.64, 23.99], [-4.86, 11.53, 22.34], [-7.08, 3.57, 20.8], [-4.51, 11.56, 18.94], [-4.9, 4.36, 28.88], [-5.62, 6.53, 27.36], [-7.79, 5.81, 25.68], [-5.62, 6.54, 23.99], [-7.84, 5.88, 22.34], [-5.74, 6.49, 20.66], [0.6, 1.49, 19.06], [-0.55, 5.81, 28.88], [-1.27, 7.98, 27.36], [-3.44, 7.26, 25.68], [-1.27, 7.99, 23.99], [-3.49, 7.23, 22.31], [-1.17, 7.89, 20.69], [-3.57, 6.89, 18.89], [0.9, 8.7, 28.88], [-4.17, 2.19, 27.36], [-2.0, 10.16, 25.68], [-4.17, 2.19, 23.99], [-1.97, 10.06, 22.34], [-4.17, 2.19, 20.69], [-1.76, 9.83, 19.12], [-2.0, 2.91, 28.88], [-2.72, 5.09, 27.36], [-4.89, 4.37, 25.68], [-2.72, 5.09, 23.99], [-4.98, 4.36, 22.37], [-2.83, 5.17, 20.71], [-5.44, 4.26, 18.96], [-6.34, 8.7, 28.88], [1.62, 6.53, 27.36], [-0.55, 5.81, 25.68], [1.63, 6.54, 23.99], [-0.5, 5.84, 22.3], [1.75, 6.58, 20.59], [-0.46, 6.14, 18.87], [-4.9, 11.6, 28.88], [-1.27, 0.74, 27.36], [0.9, 8.71, 25.68], [-1.27, 0.74, 23.99], [0.99, 8.71, 22.34], [-1.28, 0.78, 20.75], [1.4, 8.85, 18.9], [-7.79, 5.81, 28.88], [0.18, 3.64, 27.36], [-2.0, 2.92, 25.68], [0.18, 3.64, 23.99], [-2.03, 3.0, 22.34], [0.09, 3.76, 20.51], [-2.29, 3.25, 19.07]], "relaxed_positions_A": [[-2.16, 6.48, 7.58], [-4.33, 4.3, 6.96], [-4.33, 4.3, 10.07], [-2.15, 6.48, 10.52], [-2.14, 6.5, 13.57], [-4.32, 4.32, 13.22], [-4.09, 4.33, 16.24], [-2.08, 6.46, 16.56], [-2.16, 10.82, 7.58], [-4.33, 8.65, 6.96], [-4.33, 8.65, 10.07], [-2.15, 10.82, 10.52], [-2.14, 10.85, 13.62], [-4.35, 8.67, 13.41], [-4.21, 8.96, 16.65], [-2.03, 11.06, 16.61], [-6.5, 6.48, 7.58], [-4.33, 12.99, 6.96], [-4.33, 12.99, 10.07], [-6.5, 6.48, 10.52], [-6.47, 6.46, 13.86], [-4.31, 13.0, 13.26], [0.09, 0.05, 16.37], [-6.17, 6.49, 17.01], [2.19, 6.48, 7.58], [0.02, 4.3, 6.96], [0.02, 4.3, 10.07], [2.19, 6.48, 10.52], [2.2, 6.51, 13.82], [0.08, 4.31, 13.41], [0.06, 4.0, 16.67], [2.03, 6.53, 16.97], [-2.16, 2.13, 7.58], [0.02, 8.65, 6.96], [0.02, 8.65, 10.07], [-2.15, 2.13, 10.52], [-2.12, 2.14, 13.59], [0.04, 8.67, 13.24], [-0.16, 8.67, 16.28], [-2.23, 1.97, 16.56], [-3.46, 7.26, 28.95], [-4.19, 9.44, 27.43], [-6.36, 8.72, 25.75], [-4.19, 9.44, 24.06], [-6.36, 8.71, 22.29], [-4.12, 9.32, 20.58], [-6.39, 8.7, 19.06], [-2.02, 10.16, 28.95], [-7.08, 3.64, 27.43], [-4.91, 11.61, 25.75], [-7.08, 3.65, 24.06], [-4.88, 11.54, 22.38], [-7.09, 3.58, 20.82], [-4.74, 11.58, 19.09], [-4.91, 4.36, 28.95], [-5.64, 6.54, 27.43], [-7.81, 5.82, 25.75], [-5.63, 6.54, 24.06], [-7.85, 5.87, 22.38], [-5.75, 6.5, 20.73], [0.64, 1.45, 19.14], [-0.57, 5.81, 28.95], [-1.29, 7.99, 27.43], [-3.46, 7.27, 25.75], [-1.29, 7.99, 24.06], [-3.51, 7.24, 22.35], [-1.21, 7.91, 20.74], [-3.58, 6.85, 18.97], [0.88, 8.71, 28.95], [-4.19, 2.19, 27.43], [-2.01, 10.16, 25.75], [-4.19, 2.2, 24.06], [-2.01, 10.08, 22.39], [-4.21, 2.18, 20.8], [-1.71, 9.91, 19.13], [-2.02, 2.91, 28.95], [-2.74, 5.09, 27.43], [-4.91, 4.37, 25.75], [-2.74, 5.09, 24.06], [-4.98, 4.37, 22.43], [-2.84, 5.13, 20.75], [-5.43, 4.27, 18.96], [-6.36, 8.71, 28.95], [1.61, 6.54, 27.43], [-0.56, 5.82, 25.75], [1.61, 6.54, 24.06], [-0.52, 5.83, 22.35], [1.69, 6.57, 20.72], [-0.49, 6.15, 18.95], [-4.91, 11.6, 28.95], [-1.29, 0.75, 27.43], [0.88, 8.72, 25.75], [-1.29, 0.75, 24.06], [0.93, 8.7, 22.43], [-1.33, 0.79, 20.83], [1.38, 8.81, 18.93], [-7.81, 5.81, 28.95], [0.16, 3.64, 27.43], [-2.01, 2.92, 25.75], [0.16, 3.65, 24.06], [-2.04, 2.99, 22.4], [0.06, 3.73, 20.57], [-2.41, 3.1, 19.11]], "largest_force_eV_per_A": 0.069}, "run_times": ["structure search with the learned potential PET-MAD and D3 (103 atoms): 79 s on 16 vCPUs (Intel Xeon).", "r²SCAN+rVV10 relaxation of a slab in our DFT code, 2 runs (40 to 103 atoms): 39 to 220 s each on 16 vCPUs (AMD EPYC, Intel Xeon).", "r²SCAN+rVV10 single point of a slab in our DFT code, 2 runs (40 to 103 atoms): 117 to 288 s each on 16 vCPUs (AMD EPYC, Intel Xeon).", "r²SCAN+rVV10 relaxation of a slab in our DFT code (63 atoms): 278 s on 16 vCPUs (Intel Xeon).", "r²SCAN+rVV10 single point of a slab in our DFT code (63 atoms): 435 s on 16 vCPUs (Intel Xeon)."]}